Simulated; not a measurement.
{"material": "amorphous SiO₂/largely crystalline HfO₂ with an oxide layer of 75% Ti and 25% Lu", "family": "dipole layers between amorphous silica and largely crystalline hafnia", "design": {"dopant": "Ti", "codopant": "Lu", "share": 25}, "added_cations_1e14_per_cm2": {"Lu": 1.81, "Ti": 5.44}, "method": "Learned potentials made this structure. NEP89 quenched the two films, and PET-MAD relaxed them, and then, with every mass set to 25 u, melted the middle of the stack at 5000 K, held it at 3200 K for 4.5 ps, cooled it to 1400 K in 9 ps and then to 100 K, and relaxed it. r²SCAN at 500 eV (PAW, Γ point, dipole correction) then relaxed it for up to 12 steps, towards 0.12 eV/Å. Atoms tagged 0 stayed where the potentials put them, and those tagged 2 moved as one body. The undoped stacks' and crystalline oxides' values were calculated beforehand in the DFT code, with the same PAW files. A threshold shift is the vacuum step of a blank, which is the same stack with a layer of HfO₂, less this stack's.", "check_against_measurements": "This method missed its check: for six elements, differences between mean shifts were 0.32 V off, where 0.25 was allowed and predicting no change gives 0.44. That supports a large change's direction, and not its size. The other quantities are unchecked. No measured shift was compared for Lu. Measured with Ti alone, in other stacks: about +0.25 V for 1 nm of its oxide (Maeng et al., Applied Physics Letters 96, 082905, 2010).", "limits": "There is no silicon channel, gate metal or fixed charge, and the layer was put at the interface by hand. The potentials have no explicit long-range electrostatics. PET-MAD's energies favour large dipoles more than r²SCAN's do, so it probably exaggerates differences between layers. The slab's free faces can set its gap. The melt's height is fixed by an assumed volume for each oxide, which the added thickness mostly repeats.", "note": "This is one small glass. Its step scatters from glass to glass by 0.6 to 1.2 V, depending on the layer, so only the mean of many is a prediction. A state's shares are as the DFT code divides it among the atoms, and another division would give other shares.", "zero_of_the_shifts": "The blank only adds HfO₂ to HfO₂, which should shift nothing, yet its vacuum step lies 0.26 ± 0.05 V from that of the stack with no layer, for an unknown cause. So the zero of these shifts is unsure by about that much, and those from the blank were mostly more negative than the measured ones. This layer's mean shift is negative from the blank and positive from the stack with no layer, so the calculation doesn't show which way it moves a threshold.", "threshold_shift_of_all_cells_V": {"mean": -0.099, "standard_error": 0.064, "cells": 126, "mean_from_the_stack_with_no_layer": 0.167}, "r2SCAN": {"vacuum_step_hafnia_less_silica_eV": -1.646, "slab_gap_eV": 3.306, "highest_filled_state_shares": {"O": 0.93, "Si": 0.01, "Hf": 0.01, "Ti": 0.02, "Lu": 0.03}, "lowest_empty_state_shares": {"O": 0.19, "Si": 0.0, "Hf": 0.04, "Ti": 0.76, "Lu": 0.0}, "threshold_shift_V": 0.224, "largest_force_left_eV_per_angstrom": 0.083, "dopants": {"Lu": {"effective_coordination_number": 3.84, "oxygen_bond_angstrom": 2.097, "share_of_its_oxygens_on_Si": 0.5, "share_of_its_oxygens_on_Hf": 0.38}, "Ti": {"effective_coordination_number": 4.07, "oxygen_bond_angstrom": 1.846, "share_of_its_oxygens_on_Si": 0.4, "share_of_its_oxygens_on_Hf": 0.52}}, "Si_O_Si_bridges": 38, "oxygens_on_one_Si": 20, "O_O_bonds": 0}, "structure_from_the_learned_potentials": {"cell_angstrom": [10.5, 10.5, 29.0], "elements": "O O Si O O O O O O Si Si O Si Si Si O O O Si O O O Si O O O Si Si O O Si O O O Si O Si O O Si O O O O O Si O Si O Si Si O O Si Si Si O O O O O Si O O O O Si Si O O O O Hf Hf O Hf O O Hf O Hf O O Hf Hf O Hf O Hf O O O O O O Hf O O O O O Hf O Hf O O Hf Hf O O Hf O O O O O O O O O Hf O O O O Hf O O Hf Hf Hf O O Hf O Hf Hf O O O O O Hf O Ti Lu O O O Lu O Ti O O Ti O Ti O O O Ti O Ti O O O O", "tags": "10000100011111010100010000011110100100011101110110011100100100010010101011121212111122212122221111112211112121212221212212112212111122222222112211111111111111111111111", "positions_angstrom": [[5.463, 4.623, 10.171], [2.27, 1.735, 8.393], [4.449, 5.534, 6.196], [8.019, 7.15, 5.203], [8.524, 3.012, 6.427], [10.286, 5.038, 10.49], [5.318, 6.712, 5.455], [0.569, 9.319, 8.643], [6.514, 10.289, 7.693], [3.191, 0.869, 9.436], [0.882, 7.728, 11.72], [5.9, 9.013, 9.857], [4.848, 9.176, 16.808], [1.789, 2.832, 11.135], [6.81, 8.898, 8.511], [4.983, 7.878, 17.916], [5.598, 1.404, 5.83], [8.337, 9.013, 9.111], [6.651, 0.181, 6.095], [6.735, 7.722, 7.401], [9.37, 0.597, 7.847], [8.386, 9.998, 15.337], [8.494, 4.187, 7.54], [1.124, 5.967, 8.318], [9.398, 8.479, 6.894], [2.342, 7.92, 7.172], [1.857, 1.486, 6.805], [9.722, 3.542, 10.176], [4.785, 0.918, 9.761], [3.526, 3.56, 16.002], [3.196, 1.751, 18.948], [7.057, 4.287, 8.24], [1.148, 7.146, 13.206], [2.818, 5.676, 6.102], [5.484, 4.293, 8.585], [0.607, 5.34, 15.239], [4.62, 2.615, 6.328], [8.17, 0.663, 5.658], [8.886, 5.684, 7.124], [4.472, 6.484, 13.787], [5.099, 6.112, 12.34], [7.553, 5.987, 11.47], [1.88, 10.378, 6.573], [3.338, 5.424, 14.235], [8.366, 3.115, 10.925], [1.247, 5.474, 9.875], [4.791, 5.529, 7.791], [8.427, 7.183, 12.244], [6.704, 0.655, 11.49], [1.972, 9.331, 7.807], [1.638, 6.504, 6.852], [6.289, 3.742, 12.435], [9.066, 6.604, 13.637], [6.14, 5.148, 11.58], [9.27, 1.555, 6.523], [6.573, 7.714, 5.781], [1.692, 6.808, 10.656], [0.367, 1.914, 6.246], [4.869, 4.063, 5.596], [4.592, 9.967, 12.057], [4.868, 2.918, 7.93], [9.285, 6.987, 6.242], [3.149, 9.836, 8.799], [5.639, 9.251, 15.456], [9.59, 3.572, 8.568], [6.321, 9.27, 5.308], [5.493, 10.337, 10.745], [9.541, 9.507, 8.15], [2.624, 1.457, 10.838], [3.066, 2.214, 6.008], [2.195, 4.168, 10.186], [0.346, 6.641, 5.85], [4.901, 4.083, 19.639], [8.502, 1.714, 15.613], [6.467, 8.174, 20.008], [3.118, 0.623, 22.26], [8.568, 2.572, 18.074], [8.368, 9.715, 21.781], [9.335, 8.98, 16.734], [6.617, 7.31, 23.794], [10.321, 1.544, 18.416], [8.009, 8.096, 18.053], [10.348, 0.322, 20.101], [1.644, 10.301, 16.117], [10.118, 5.871, 22.271], [3.114, 4.497, 23.745], [8.371, 3.206, 23.367], [4.697, 2.257, 18.487], [4.869, 8.458, 23.365], [8.54, 0.092, 18.175], [1.369, 6.987, 21.979], [4.866, 1.742, 21.974], [4.868, 6.989, 21.976], [3.116, 9.747, 23.728], [9.991, 8.278, 20.067], [8.512, 4.044, 19.704], [9.977, 5.463, 20.225], [2.485, 0.061, 14.312], [2.84, 3.169, 19.697], [3.072, 6.247, 16.861], [10.116, 7.309, 23.794], [3.118, 5.87, 22.271], [3.409, 0.544, 20.049], [1.164, 4.554, 19.595], [10.413, 1.115, 16.319], [0.552, 9.562, 17.929], [6.617, 5.873, 22.268], [6.698, 1.492, 18.332], [10.122, 2.056, 23.788], [6.682, 3.041, 19.753], [8.368, 8.461, 23.366], [5.281, 5.111, 17.916], [8.373, 4.465, 21.788], [1.372, 1.741, 21.969], [1.363, 9.712, 21.781], [5.363, 10.286, 17.948], [6.62, 9.753, 23.737], [6.616, 0.262, 20.11], [4.873, 9.714, 21.782], [10.123, 4.499, 23.745], [9.666, 4.933, 16.674], [3.118, 2.053, 23.794], [10.27, 2.947, 19.951], [7.464, 8.402, 12.629], [4.864, 4.463, 21.788], [4.867, 3.206, 23.369], [6.539, 5.541, 20.161], [6.618, 4.5, 23.739], [4.814, 9.369, 19.707], [8.188, 9.295, 19.737], [6.65, 6.65, 18.506], [3.299, 5.638, 19.962], [8.366, 6.99, 21.977], [10.12, 0.622, 22.261], [6.618, 2.059, 23.79], [1.368, 8.456, 23.366], [6.618, 0.624, 22.262], [3.12, 7.307, 23.797], [10.117, 9.751, 23.736], [8.369, 1.741, 21.974], [2.874, 8.519, 19.578], [2.015, 1.319, 17.922], [1.371, 3.205, 23.367], [1.368, 4.461, 21.786], [3.052, 9.452, 12.979], [6.843, 9.883, 13.852], [1.864, 3.164, 12.679], [9.442, 6.986, 16.266], [0.288, 2.44, 10.639], [2.029, 3.916, 14.559], [6.727, 1.671, 16.378], [4.292, 5.146, 16.154], [1.221, 6.434, 18.65], [9.773, 7.721, 11.423], [0.041, 6.977, 14.628], [1.682, 9.154, 11.794], [0.905, 9.216, 19.782], [5.463, 6.223, 15.069], [3.81, 7.968, 13.667], [0.485, 8.815, 15.407], [2.893, 6.876, 18.559], [8.939, 3.627, 15.457], [7.314, 2.294, 12.119], [8.188, 5.297, 18.1], [7.88, 1.534, 13.674], [3.244, 9.348, 16.748], [0.489, 3.884, 17.759]]}, "structure_after_r2SCAN": {"cell_angstrom": [10.5, 10.5, 29.0], "elements": "O O Si O O O O O O Si Si O Si Si Si O O O Si O O O Si O O O Si Si O O Si O O O Si O Si O O Si O O O O O Si O Si O Si Si O O Si Si Si O O O O O Si O O O O Si Si O O O O Hf Hf O Hf O O Hf O Hf O O Hf Hf O Hf O Hf O O O O O O Hf O O O O O Hf O Hf O O Hf Hf O O Hf O O O O O O O O O Hf O O O O Hf O O Hf Hf Hf O O Hf O Hf Hf O O O O O Hf O Ti Lu O O O Lu O Ti O O Ti O Ti O O O Ti O Ti O O O O", "tags": "10000100011111010100010000011110100100011101110110011100100100010010101011121212111122212122221111112211112121212221212212112212111122222222112211111111111111111111111", "positions_angstrom": [[5.426, 4.569, 10.167], [2.27, 1.735, 8.393], [4.449, 5.534, 6.196], [8.019, 7.15, 5.203], [8.524, 3.012, 6.427], [10.316, 4.974, 10.513], [5.318, 6.712, 5.455], [0.569, 9.319, 8.643], [6.514, 10.289, 7.693], [3.206, 0.862, 9.414], [0.843, 7.656, 11.695], [5.871, 8.976, 9.838], [4.672, 8.909, 16.706], [1.777, 2.776, 11.056], [6.81, 8.898, 8.511], [4.818, 7.602, 17.798], [5.598, 1.404, 5.83], [8.333, 9.022, 9.113], [6.651, 0.181, 6.095], [6.735, 7.722, 7.401], [9.37, 0.597, 7.847], [8.215, 9.817, 15.26], [8.494, 4.187, 7.54], [1.124, 5.967, 8.318], [9.398, 8.479, 6.894], [2.342, 7.92, 7.172], [1.857, 1.486, 6.805], [9.728, 3.495, 10.167], [4.796, 0.903, 9.742], [3.474, 3.366, 15.877], [3.012, 1.45, 18.874], [7.057, 4.287, 8.24], [1.069, 7.039, 13.17], [2.818, 5.676, 6.102], [5.484, 4.293, 8.585], [0.483, 5.154, 15.169], [4.62, 2.615, 6.328], [8.17, 0.663, 5.658], [8.886, 5.684, 7.124], [4.39, 6.373, 13.739], [5.079, 6.05, 12.316], [7.512, 5.936, 11.376], [1.88, 10.378, 6.573], [3.258, 5.291, 14.125], [8.39, 3.07, 10.949], [1.256, 5.429, 9.858], [4.791, 5.529, 7.791], [8.381, 7.127, 12.155], [6.717, 0.614, 11.411], [1.972, 9.331, 7.807], [1.638, 6.504, 6.852], [6.27, 3.688, 12.424], [8.982, 6.492, 13.535], [6.12, 5.088, 11.558], [9.27, 1.555, 6.523], [6.573, 7.714, 5.781], [1.696, 6.757, 10.652], [0.367, 1.914, 6.246], [4.869, 4.063, 5.596], [4.602, 9.933, 12.056], [4.868, 2.918, 7.93], [9.285, 6.987, 6.242], [3.149, 9.836, 8.799], [5.47, 9.048, 15.36], [9.59, 3.572, 8.568], [6.321, 9.27, 5.308], [5.481, 10.305, 10.719], [9.541, 9.507, 8.15], [2.641, 1.412, 10.827], [3.066, 2.214, 6.008], [2.204, 4.115, 10.133], [0.346, 6.641, 5.85], [4.717, 3.78, 19.537], [8.345, 1.535, 15.593], [6.286, 7.853, 19.919], [2.912, 0.262, 22.162], [8.379, 2.253, 17.989], [8.162, 9.354, 21.684], [9.144, 8.764, 16.632], [6.411, 6.949, 23.697], [10.128, 1.225, 18.344], [7.825, 7.824, 17.948], [10.108, -0.02, 20.028], [1.495, 10.099, 16.044], [9.912, 5.51, 22.174], [2.908, 4.136, 23.647], [8.165, 2.845, 23.27], [4.497, 1.963, 18.387], [4.663, 8.097, 23.268], [8.354, -0.198, 18.08], [1.163, 6.626, 21.881], [4.661, 1.38, 21.877], [4.662, 6.628, 21.879], [2.91, 9.386, 23.63], [9.804, 7.937, 19.959], [8.318, 3.731, 19.589], [9.786, 5.138, 20.124], [2.38, -0.074, 14.282], [2.653, 2.853, 19.634], [2.922, 6.009, 16.734], [9.91, 6.948, 23.696], [2.912, 5.509, 22.174], [3.217, 0.217, 19.942], [0.97, 4.229, 19.501], [10.244, 0.874, 16.248], [0.355, 9.319, 17.864], [6.411, 5.512, 22.171], [6.492, 1.188, 18.233], [9.916, 1.695, 23.69], [6.486, 2.732, 19.646], [8.162, 8.1, 23.268], [5.109, 4.842, 17.83], [8.167, 4.104, 21.691], [1.166, 1.38, 21.872], [1.158, 9.351, 21.683], [5.194, 9.995, 17.864], [6.414, 9.392, 23.64], [6.421, -0.065, 20.015], [4.668, 9.352, 21.684], [9.917, 4.138, 23.648], [9.546, 4.748, 16.598], [2.912, 1.692, 23.697], [10.083, 2.62, 19.865], [7.418, 8.344, 12.538], [4.658, 4.102, 21.691], [4.662, 2.845, 23.272], [6.346, 5.22, 20.062], [6.413, 4.138, 23.642], [4.634, 9.044, 19.603], [8.007, 8.994, 19.634], [6.488, 6.364, 18.416], [3.089, 5.319, 19.852], [8.161, 6.628, 21.879], [9.914, 0.26, 22.164], [6.412, 1.698, 23.693], [1.162, 8.095, 23.268], [6.412, 0.263, 22.165], [2.915, 6.946, 23.7], [9.912, 9.39, 23.639], [8.164, 1.379, 21.877], [2.677, 8.186, 19.475], [1.83, 1.047, 17.84], [1.165, 2.844, 23.27], [1.162, 4.1, 21.688], [3.016, 9.378, 12.935], [6.689, 9.777, 13.776], [1.786, 3.088, 12.603], [9.283, 6.777, 16.169], [0.291, 2.361, 10.55], [1.947, 3.784, 14.484], [6.539, 1.414, 16.287], [4.214, 4.955, 16.067], [1.02, 6.09, 18.492], [9.741, 7.668, 11.36], [-0.062, 6.807, 14.56], [1.636, 9.088, 11.778], [0.708, 8.89, 19.686], [5.362, 6.1, 15.032], [3.714, 7.854, 13.593], [0.324, 8.627, 15.34], [2.688, 6.558, 18.449], [8.77, 3.454, 15.413], [7.292, 2.237, 12.1], [8.018, 5.013, 18.006], [7.768, 1.416, 13.646], [3.07, 9.095, 16.665], [0.284, 3.59, 17.682]]}, "run_times": ["melt and quench of 2 cells with the learned potential PET-MAD, 64 runs (167 atoms): 2,076 to 5,847 s each on 4 vCPUs (AMD EPYC, Intel Xeon).", "r²SCAN relaxation, 128 runs (167 atoms): 122 to 1,165 s each on 16 vCPUs (AMD EPYC, Intel Xeon).", "HSE06 single point, 4 runs (167 atoms): 754 to 1,381 s each on 16 vCPUs (Intel Xeon)."]}